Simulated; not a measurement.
{"formula": "Mn11Pd21", "space_group": "P4/mmm", "property": "surface energy and work function", "of": {"face": "(0 0 1)", "terminations": ["4 Pd, with 4 Pd at 0.08 Å and Mn6Pd2 at 1.89 Å beneath it as cut", "Mn5Pd3, with 4 Pd at 1.85 Å beneath it as cut"]}, "method": {"name": "r²SCAN on a slab", "program": "dft", "known_error": "In our r²SCAN tests on four faces of Fe and Ni, work functions were 0.25 to 1.0 eV too low, and Fe's mean surface energy matched measurement; other magnets' are untested."}, "notes": ["The slab was started in the crystal's magnetic order, and no other was tried at the face.", "The surface stress is rough: in our test on one face of a metal, it went from 0.8 to 1.9 N/m with the mesh and the thickness.", "The moments are sizes, for each element's outermost atoms, however deep those lie. Each is within a sphere whose radius is about 0.4 of its atom's shortest bond, so a change in that bond at the face changes the value by that alone.", "The cut breaks 31.5 Mn–Pd (2.71 to 2.76 Å) and 18.9 Pd–Pd (2.72 to 2.79 Å) bonds per nm², for the two new faces together.", "The slab's two sides differ, so its energy and stress are their means, and any pair of numbers is in the order of the terminations.", "The slab is bare and stoichiometric. A learned potential (PET-OMat) chose its cut and starting positions, from which r²SCAN relaxed it, with its middle held. A reconstruction may have been missed, and no other thickness was tried.", "The remaining notes are on the crystal's structure and ground state.", "r²SCAN can give a metal moments that are too large, or that the real one lacks, and can choose the wrong order.", "r²SCAN's large moments on Mn made several metals' volumes over 5% too large in our tests."], "values": {"mean_surface_energy_J_per_m2": 1.7, "work_function_eV": [4.79, 4.33], "mean_tensile_surface_stress_averaged_over_directions_N_per_m": 1.7, "outer_atoms_move_out_from_slab_middle_A": [{"Pd": -0.09}, {"Mn": -0.08, "Pd": 0.05}], "moment_within_spheres_of_topmost_atoms_μB": [{"Mn": 4.11}, {"Mn": 4.29}], "their_moment_within_spheres_in_the_crystal_μB": [{"Mn": 4.14}, {"Mn": 4.19}]}, "structure": {"cell": {"a": 7.974, "c": 7.47}, "sites": [["Mn", "1a", 0, 0, 0], ["Mn", "2e", 0, 0.5, 0.5], ["Mn", "4j", 0.2572, 0.2572, 0], ["Mn", "4k", 0.2473, 0.2473, 0.5], ["Pd", "1b", 0, 0, 0.5], ["Pd", "1c", 0.5, 0.5, 0], ["Pd", "1d", 0.5, 0.5, 0.5], ["Pd", "2f", 0, 0.5, 0], ["Pd", "8s", 0.249, 0, 0.247], ["Pd", "8t", 0.2469, 0.5, 0.258]], "relaxed_in": "r²SCAN", "starting_structure": "a calculated one from the Materials Project", "slab": {"atoms": 64, "thickness_A": 14.9, "surface_cell": {"a": 7.97, "b": 7.97, "gamma": 90.0}}}, "ground_state": {"method": "r²SCAN", "program": "dft", "energy_above_hull_meV_per_atom": 22, "magnetic_order": "ferrimagnetic"}, "run_times": {"this_property": ["The learned potential PET-OMat, first guess at the structure, which DFT may not use (32 atoms): 10 s on 4 vCPUs (Intel Xeon).", "The learned potential PET-OMat, screening and relaxations of candidate slabs, 3 runs (at most 96 atoms): from 49 s (1 face) to 1.7 min (7 faces) on 16 vCPUs, summing to 3.4 min.", "r²SCAN relaxation in a fixed cell, 3 runs (spin-polarised, cell with vacuum, 4 steps): from 1.9 min (64 atoms, 25 k-points) to 6.4 min (96 atoms, 16 k-points) on 16 vCPUs (AMD EPYC), summing to 11 min.", "r²SCAN single point, 3 runs (spin-polarised): from 2.9 min (64 atoms, 56 k-points, cell with vacuum) to 10 min (96 atoms, 25 k-points, cell with vacuum) on 16 vCPUs (AMD EPYC), summing to 16 min.", "r²SCAN single point, 2 runs (32 atoms, spin-polarised): 5.8 min (441 k-points) and 10 min (504 k-points) on 4 vCPUs (Intel Xeon Platinum 8488C).", "r²SCAN single point (64 atoms, 49 k-points, spin-polarised, cell with vacuum): 7 s on one H100 GPU.", "r²SCAN relaxation in a fixed cell (64 atoms, 25 k-points, spin-polarised, cell with vacuum, 4 steps): 3.5 min on 16 vCPUs (AMD EPYC).", "r²SCAN single point (64 atoms, 56 k-points, spin-polarised, cell with vacuum): 3.4 min on 16 vCPUs (AMD EPYC).", "Together these used 11 vCPU-hours and 7 s of an H100.", "These runs were for 4 cuts of its faces together."]}}